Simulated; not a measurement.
{"formula": "NiIrCuSn", "space_group": "F-43m", "property": "Mössbauer parameters", "of": {"nucleus": "119Sn"}, "method": {"name": "r²SCAN", "program": "dft", "known_error": "In our tests its isomer shifts missed 27 measured ones by 0.12 mm/s on average, and its splittings were typically a quarter off, and too large for tin(II)."}, "notes": ["The parameters are for atoms at rest. Velocities are for the γ ray of 23.87 keV.", "The isomer shift is against CaSnO₃ or SnO₂, from the density at the nucleus by a straight line that is fitted to the measured shifts of 27 sites. How well it ranks similar crystals hasn't been tested.", "The values leave out spin–orbit coupling."], "structure": {"cell": {"a": 6.089}, "sites": [["Ni", "4a", 0, 0, 0], ["Ir", "4b", 0.5, 0.5, 0.5], ["Cu", "4c", 0.25, 0.25, 0.25], ["Sn", "4d", 0.75, 0.75, 0.75]], "relaxed_in": "r²SCAN", "starting_structure": "a calculated one from the Alexandria database"}, "values": {"sites": {"Sn": {"isomer_shift_mm_per_s": 1.18, "quadrupole_splitting_mm_per_s": 0}}}, "ground_state": {"method": "r²SCAN", "program": "dft", "energy_above_hull_meV_per_atom": 84, "magnetic_order": "none"}, "notes_on_the_results": {"notes": ["By Löwdin's projections, Sn's valence shell holds 1.36 s and 3.03 p electrons. These counts move charge from anions to cations, so they compare only between sites with like neighbours, and to about 0.03 electron. In a few test crystals an s electron was worth about +3.6 mm/s of shift, and a p electron −0.4."]}, "run_times": {"this_property": ["r²SCAN single point with electric field gradients, 2 runs (4 atoms): 47 s (19×19×19 k-mesh) and 1.7 min (26×26×26 k-mesh) on 4 vCPUs (Intel Xeon).", "r²SCAN single point (4 atoms, 16×16×16 k-mesh): 31 s on 4 vCPUs (Intel Xeon).", "Together these used 12 vCPU-minutes."]}}